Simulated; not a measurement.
{"formula": "Sr3Zr2O7", "space_group": "I4/mmm", "property": "surface energy and band edges", "of": {"face": "(1 0 0)", "termination": "Sr3Zr2O7, with Sr3Zr2O7 at 2.07 Å beneath it as cut"}, "method": {"name": "r²SCAN on a slab, with HSE06 for the band edges that are marked so", "program": "dft", "known_error": "In our tests on ten faces, ionisation energies were on average 0.4 eV off in HSE06 and 0.8 in r²SCAN, and up to 1.1 and 1.7 too low (MgO), and seven faces' affinities 0.3 and 0.4 eV off on average, and up to 0.9 and 1.2; the surface energy is untested."}, "notes": ["The band edges are the crystal's own, and leave out the face's states in the gap.", "The cut breaks 23.1 Sr–O (2.77 to 2.94 Å) and 4.6 Zr–O (2.07 Å) bonds per nm², for the two new faces together.", "The slab is bare and stoichiometric. A learned potential (PET-OMat) chose its cut and starting positions, from which r²SCAN relaxed it, with its middle held. A reconstruction may have been missed.", "The remaining notes are on the crystal's structure and ground state.", "The gap in r²SCAN is typically 20 to 30% too narrow, by our tests."], "caution": "Some of these results are doubtful; see the notes after them.", "structure": {"cell": {"a": 4.138, "c": 20.958}, "sites": [["Sr", "2a", 0, 0, 0], ["Sr", "4e", 0, 0, 0.1863], ["Zr", "4e", 0, 0, 0.3999], ["O", "2b", 0, 0, 0.5], ["O", "4e", 0, 0, 0.3007], ["O", "8g", 0, 0.5, 0.0982]], "relaxed_in": "r²SCAN", "starting_structure": "a calculated one from the Materials Project", "slab": {"atoms": 96, "thickness_A": 16.6, "surface_cell": {"a": 4.14, "b": 20.96, "gamma": 90.0}}}, "values": {"surface_energy_J_per_m2": 1.02, "ionisation_energy_eV": 4.59, "electron_affinity_eV": 0.8, "ionisation_energy_hse06_eV": 5.21, "electron_affinity_hse06_eV": 0.46, "gap_at_face_eV": 3.27, "filled_surface_states_above_valence_top_eV": 0.34, "empty_surface_states_below_conduction_bottom_eV": 0.18, "tensile_surface_stress_averaged_over_directions_N_per_m": 1.0, "outer_atoms_move_out_from_slab_middle_A": {"O": {"least": -0.48, "greatest": 0.01}, "Zr": -0.11, "Sr": {"least": -0.36, "greatest": -0.24}}}, "ground_state": {"method": "r²SCAN", "program": "dft", "energy_above_hull_meV_per_atom": 37, "magnetic_order": "none"}, "notes_on_the_results": {"notes": ["The lowest of the face's empty states lies only 0.98 eV under the vacuum level, and so may reach well outside the face.", "The surface stress isn't converged with thickness: a thinner slab gives 1.4 N/m.", "The remaining notes are on the crystal's structure and ground state.", "Another structure of this formula, one built by analogy in space group Ccce, lies 21 meV per atom below the crystal."]}, "run_times": {"this_property": ["The learned potential PET-OMat, first guess at the structure, which DFT may not use (12 atoms): 13 s on 4 vCPUs (Intel Xeon).", "The learned potential PET-OMat, screening and relaxations of candidate slabs, 4 runs (at most 128 atoms): from 90 s (1 face) to 12 min (14 faces) on 16 vCPUs (AMD EPYC), summing to 19 min.", "r²SCAN relaxation in a fixed cell, 4 runs (cell with vacuum): from 29 s (12 atoms, 16 k-points, 6 steps) to 98 s (48 atoms, 9 k-points, 5 steps) on 4 vCPUs, summing to 4.2 min.", "r²SCAN single point, 7 runs: from 8 s (12 atoms, 75 k-points) to 59 s (48 atoms, 8 k-points, cell with vacuum) on 4 vCPUs, summing to 3.0 min.", "r²SCAN single point with band energies, 2 runs: 3 s (12 atoms, 49 k-points, bands at 1 k-point) and 1.9 min (24 atoms, 25 k-points, bands at 34 k-points, cell with vacuum) on 4 vCPUs.", "HSE06 single point with band energies (12 atoms, 49 k-points, bands at 2 k-points): 10 s on 16 vCPUs (AMD EPYC).", "r²SCAN single point, 4 runs: from 7 s (12 atoms, 9 k-points, cell with vacuum) to 24 s (60 atoms, 3 k-points, cell with vacuum) on 4 vCPUs (AMD EPYC), summing to 61 s.", "r²SCAN single point, 9 runs: from 18 s (48 atoms, 9 k-points, cell with vacuum) to 9.5 min (120 atoms, 35 k-points, cell with vacuum) on 16 vCPUs (AMD EPYC), summing to 19 min.", "HSE06 single point, 3 runs (cell with vacuum): from 11 s (12 atoms, 9 k-points) to 1.7 min (48 atoms, 9 k-points) on 16 vCPUs (AMD EPYC), summing to 2.5 min.", "r²SCAN relaxation in a fixed cell, 2 runs (cell with vacuum): 49 s (72 atoms, 9 k-points, 8 steps) and 49 s (96 atoms, 4 k-points, 9 steps) on 16 vCPUs (AMD EPYC).", "r²SCAN single point with band energies, 2 runs (cell with vacuum): 77 s (96 atoms, 5 k-points, bands at 15 k-points) and 1.8 min (72 atoms, 8 k-points, bands at 18 k-points) on 16 vCPUs (AMD EPYC).", "Together these used 13 vCPU-hours.", "These runs were for 5 cuts of its faces together."]}}